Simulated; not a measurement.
{"formula": "BaHfN2", "space_group": "P4/nmm", "property": "infrared spectrum", "method": {"name": "r²SCAN, from the harmonic vibrations at Γ and the Born charges", "program": "dft", "known_error": "In our tests of r²SCAN on 200 measured infrared and Raman lines of 41 crystals, half of the frequencies were within 1.6% and nine in ten within 7%, soft ones worst, but no intensity was compared with a measurement."}, "notes": ["By symmetry, the optical modes are 3A1g + B1g + 4Eg, seen in Raman spectra alone; and 3A2u + 3Eu, seen in infrared spectra alone.", "The lines are at their harmonic, transverse frequencies. Stability away from Γ wasn't calculated. Intensities are areas, averaged over directions and for a mole of the formula as it's written. A relative one has the largest as 100, and is null where symmetry forbids the line. Brackets give the direction of the field that is absorbed. Only the main shares of the kinetic energy are given. A line with no motion named may still stretch bonds.", "The values leave out spin–orbit coupling.", "The remaining notes are on the crystal's structure and ground state.", "The gap in r²SCAN is typically 20 to 30% too narrow, by our tests."], "values": {"infrared_active_lines": 6, "strongest_line_cm-1": 398, "its_intensity_km_per_mol": 3386, "total_intensity_km_per_mol": 5919, "highest_polar_longitudinal_frequency_cm-1": 748, "lines": [{"frequency_cm-1": 71, "symmetry": "Eu (⊥ c)", "relative_intensity": 6, "raman_active": false, "kinetic_energy": "Ba 60%, Hf 34%"}, {"frequency_cm-1": 80, "symmetry": "Eg", "relative_intensity": null, "raman_active": true, "kinetic_energy": "Ba 97%"}, {"frequency_cm-1": 101, "symmetry": "A2u (∥ c)", "relative_intensity": 4, "raman_active": false, "kinetic_energy": "Ba 59%, Hf 31%"}, {"frequency_cm-1": 116, "symmetry": "A1g", "relative_intensity": null, "raman_active": true, "kinetic_energy": "Ba 100%"}, {"frequency_cm-1": 149, "symmetry": "Eg", "relative_intensity": null, "raman_active": true, "kinetic_energy": "Hf 71%, N 26%"}, {"frequency_cm-1": 171, "symmetry": "A1g", "relative_intensity": null, "raman_active": true, "kinetic_energy": "Hf 94%"}, {"frequency_cm-1": 220, "symmetry": "Eu (⊥ c)", "relative_intensity": 15, "raman_active": false, "kinetic_energy": "N 95%"}, {"frequency_cm-1": 240, "symmetry": "Eg", "relative_intensity": null, "raman_active": true, "kinetic_energy": "N 74%, Hf 26%"}, {"frequency_cm-1": 333, "symmetry": "B1g", "relative_intensity": null, "raman_active": true, "kinetic_energy": "N 100%"}, {"frequency_cm-1": 398, "symmetry": "Eu (⊥ c)", "relative_intensity": 100, "raman_active": false, "kinetic_energy": "N 91%", "motion": "stretches Hf–N"}, {"frequency_cm-1": 468, "symmetry": "A2u (∥ c)", "relative_intensity": 12, "raman_active": false, "kinetic_energy": "N 86%"}, {"frequency_cm-1": 608, "symmetry": "Eg", "relative_intensity": null, "raman_active": true, "kinetic_energy": "N 100%", "motion": "stretches Hf–N"}, {"frequency_cm-1": 631, "symmetry": "A2u (∥ c)", "relative_intensity": 37, "raman_active": false, "kinetic_energy": "N 96%", "motion": "stretches Hf–N"}, {"frequency_cm-1": 717, "symmetry": "A1g", "relative_intensity": null, "raman_active": true, "kinetic_energy": "N 94%", "motion": "stretches Hf–N"}]}, "structure": {"origin_choice": 2, "cell": {"a": 4.132, "c": 8.394}, "sites": [["Ba", "2c", 0.25, 0.25, 0.3486], ["Hf", "2c", 0.25, 0.25, 0.9145], ["N", "2a", 0.75, 0.25, 0], ["N", "2c", 0.25, 0.25, 0.679]], "relaxed_in": "r²SCAN", "starting_structure": "a calculated one from the Materials Project"}, "ground_state": {"method": "r²SCAN", "program": "dft", "energy_above_hull_meV_per_atom": 0, "magnetic_order": "none"}, "notes_on_the_results": {"notes": ["The Born charges, as means over directions and each element's atoms, are 2.84 for Ba, 4.01 for Hf and −3.42 for N."]}, "run_times": {"this_property": ["r²SCAN DFPT Γ-point phonons, permittivity and Born charges with their ground state (8 atoms, 100 k-points, further k-points of its own for the field's response): 25 s on 16 vCPUs (AMD EPYC)."]}}